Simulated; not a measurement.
{"formula": "Sr2Nb5O9", "space_group": "P4/mmm", "property": "surface energy and work function", "of": {"face": "(1 0 1)", "terminations": ["2 O, with Nb2O2 at 0.66 Å beneath it as cut", "SrNbO, with NbO at 0.67 Å beneath it as cut"]}, "method": {"name": "r²SCAN on a slab", "program": "dft", "known_error": "In our r²SCAN tests, work functions were 0.2 eV too low on average and up to 0.7 (37 faces of 16 crystals), and five elements' mean surface energies within 21% of measurement; compounds' are untested."}, "notes": ["The surface stress is rough: in our test on one face of a metal, it went from 0.8 to 1.9 N/m with the mesh and the thickness.", "The slab's two sides differ, so its energy and stress are their means, and any pair of numbers is in the order of the terminations.", "The slab is bare and stoichiometric. A learned potential (PET-OMat) chose its cut and starting positions, from which r²SCAN relaxed it, with its middle held. A reconstruction may have been missed, and no other thickness was tried."], "structure": {"cell": {"a": 4.15, "c": 12.037}, "sites": [["Sr", "2g", 0, 0, 0.1696], ["Nb", "1c", 0.5, 0.5, 0], ["Nb", "2e", 0, 0.5, 0.5], ["Nb", "2h", 0.5, 0.5, 0.3353], ["O", "1b", 0, 0, 0.5], ["O", "2f", 0, 0.5, 0], ["O", "2h", 0.5, 0.5, 0.1612], ["O", "4i", 0, 0.5, 0.3226]], "relaxed_in": "r²SCAN", "starting_structure": "a measured one from the Crystallography Open Database", "slab": {"atoms": 48, "thickness_A": 11.8, "surface_cell": {"a": 4.15, "b": 12.73, "gamma": 90.0}}}, "values": {"mean_surface_energy_J_per_m2": 1.65, "work_function_eV": [3.73, 2.83], "mean_tensile_surface_stress_averaged_over_directions_N_per_m": 1.6, "outer_atoms_move_out_from_slab_middle_A": [{"O": {"least": -0.14, "greatest": -0.02}}, {"Nb": -0.03, "Sr": -0.36, "O": 0.26}]}, "ground_state": {"method": "r²SCAN", "program": "dft", "energy_above_hull_meV_per_atom": 17, "magnetic_order": "none"}, "notes_on_the_results": {"notes": ["The cut breaks 18.9 Sr–O (2.77 to 2.94 Å), 9.5 Nb–O (2.08 to 2.09 Å) and 7.6 Nb–Nb (2.87 to 2.93 Å) bonds per nm², for the two new faces together.", "Another cut of this face gives 1.61 J/m², as the mean of its two sides."]}, "run_times": {"this_property": ["The learned potential PET-OMat, first guess at the structure, which DFT may not use (16 atoms): 11 s on 4 vCPUs (Intel Xeon).", "The learned potential PET-OMat, screening and relaxations of candidate slabs, 3 runs (at most 112 atoms): from 59 s (1 face) to 3.4 min (12 faces) on 16 vCPUs (Intel Xeon), summing to 6.3 min.", "r²SCAN relaxation in a fixed cell, 5 runs (cell with vacuum): from 77 s (16 atoms, 81 k-points, 7 steps) to 12 min (48 atoms, 27 k-points, 11 steps) on 16 vCPUs (AMD EPYC), summing to 41 min.", "r²SCAN single point (16 atoms, 196 k-points, cell with vacuum): 36 s on 4 vCPUs (AMD EPYC).", "r²SCAN single point, 8 runs: from 11 s (16 atoms, 1,120 k-points) to 2.2 min (32 atoms, 98 k-points, cell with vacuum) on 16 vCPUs, summing to 7.7 min.", "Together these used 15 vCPU-hours.", "These runs were for 5 cuts of its faces together."]}}